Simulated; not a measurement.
{"formula": "Pt12AgSn3", "space_group": "P4/mmm", "property": "optical response and colour of a metal", "method": {"name": "r²SCAN", "program": "dft", "known_error": "In our tests on 21 metals, its reflectance near 633 nm missed the measured one by 4 percentage points in the median, but by 19 to 28 in copper, TiN and AuAl₂, and in an earlier test by 38 in VN."}, "notes": ["The spectrum is that of independent particles, without local fields or spin–orbit coupling. The free electrons' damping isn't calculated, but taken as 0.1 eV. The transitions between bands are smeared by 0.1 eV, and their lifetimes, which would smooth peaks and dips, are left out.", "A reflectance is a flat surface's at normal incidence, and the colour is that of its mirror reflection in daylight. They and ε are means over polarisations. The film is free-standing and has that mean ε, and the sunlight is AM1.5G. The sphere is far smaller than the wavelength, and a value for a range is a mean over photon energy.", "The lowest plasmon is taken as the first energy at which ε₁ rises through zero with an ε₂ under 2, or under 5 if that zero is sharp. The strongest peak of energy loss can lie far higher. Over 8 eV ε₁ often grazes zero, so the plasmon can be many eV wide, and another zero could have counted. Its energy hasn't been tested against measurement."], "structure": {"cell": {"a": 4.004, "c": 16.106}, "sites": [["Pt", "1a", 0, 0, 0], ["Pt", "1b", 0, 0, 0.5], ["Pt", "2g", 0, 0, 0.2513], ["Pt", "4i", 0, 0.5, 0.1239], ["Pt", "4i", 0, 0.5, 0.3746], ["Ag", "1c", 0.5, 0.5, 0], ["Sn", "1d", 0.5, 0.5, 0.5], ["Sn", "2h", 0.5, 0.5, 0.2439]], "relaxed_in": "r²SCAN", "starting_structure": "a calculated one from the Alexandria database"}, "values": {"unscreened_plasma_energy_of_free_electrons_eV": 3.19, "least_unscreened_plasma_energy_over_polarisations_eV": 2.0, "polarisation_of_plasmon_and_onset": "across c", "lowest_plasmon_eV": 22.9, "interband_onset_eV": null, "reflectance_percent": {"450 nm": 59, "550 nm": 62, "633 nm": 64, "650 nm": 65}, "permittivity_at_633_nm": {"ε1": -5.3, "ε2": 34}, "interband_ε2": {"0.5 eV": 37, "0.75 eV": 35, "1 eV": 34, "1.25 eV": 43, "1.5 eV": 49, "2 eV": 32, "3 eV": 16, "5 eV": 6.3}, "plasmonic_quality_−ε1/ε2_at_633_nm": 0.16, "colour_CIELAB": {"L*": 83, "a*": 0, "b*": 2, "C*": 2}, "sunlight_absorbed_by_an_opaque_piece_percent": 38, "daylight_through_a_10_nm_film_percent": 15, "width_of_hyperbolic_range_eV": 0.0, "absorption_of_a_small_sphere_in_water_um2_per_um3": {"400 to 700 nm": 12, "700 to 1350 nm": 2.8}, "mean_interband_ε2_from_800_to_2500_nm": 39}, "ground_state": {"method": "r²SCAN", "program": "dft", "energy_above_hull_meV_per_atom": 21, "magnetic_order": "none"}, "notes_on_the_results": {"notes": ["The free electrons' plasma energy is 3.19 eV (3.6 across c and 2.0 along c). The plasmon is given for light polarised across c, where the crystal conducts best. That polarisation's ε₁ first rises through zero at 0.67 eV, but with an ε₂ of 39 that is too damped to count as a plasmon. The lowest zero that is sharp, or has little loss, is the plasmon at 22.90 eV.", "Up to 8 eV, the mean ε₂ of the transitions between bands has a local peak of 50 at 1.5 eV. For light polarised across c, the ε₂ of the transitions between bands is already over 1 at 0.3 eV, the lowest energy that is looked at, so no onset is given. A clear window, in which it stays under 1 just above the plasmon, is looked for only where the plasmon lies under 5 eV.", "At 633 nm, depending on the polarisation, it reflects 63% across c and 66% along c, a contrast of 3 points.", "The absorption of a small sphere of it in water has no strong, clear peak between 0.5 and 5 eV, but rises to 69 μm² per μm³ by 5 eV. The sphere's plasmon needs ε₁ near −3.5 and a small ε₂.", "From 0.44 eV to 0.66 eV, ε₁ is negative for one polarisation and positive for another, and that is the widest of several such stretches. But to count as hyperbolic it has to be larger in size than ε₂ in both, and no such range is 0.05 eV wide. Within that stretch it comes nearest at 0.51 eV, where ε is −22 + 47i across c and 16 + 38i along c."]}, "run_times": {"this_property": ["r²SCAN single point with independent-particle optics (16 atoms, 256 k-points, 128-point k-mesh for the optics, 278 bands, k·p interpolation between the k-points): 3.0 min on 4 vCPUs (Intel Xeon)."]}}